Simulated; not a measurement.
{"formula": "ThTe3", "space_group": "P2_1/m", "property": "Seebeck coefficient against doping and temperature", "of": {"carriers": "electrons"}, "method": {"name": "Boltzmann equation at a constant relaxation time, on HSE06's bands with spin–orbit coupling, as our own script fitted them to its levels and r²SCAN's", "program": "The DFT code and BoltzTraP2 26.3.1", "known_error": "In our tests on 16 doped crystals with gaps under 1 eV in r²SCAN, it missed 66 measured coefficients by 20 μV/K in the median, and nine in ten by under 70."}, "notes": ["BoltzTraP2 interpolated the bands from 677 k-points that symmetry leaves distinct, and misses further points near the edges by about 2 meV.", "Each mass is that of one parabolic band with as many electrons and the same conductivity or Seebeck coefficient. Those are of the electrons alone, and count the undoped crystal's own among them.", "While one sign of carrier conducts, the coefficient depends on how the relaxation time changes with energy, and not on its length. The second set of values has scattering in proportion to the density of states, which in doped crystals missed measurements by more, nearly always falling short, and sometimes had the wrong sign.", "The highest power factor is sought among the dopings of 10¹⁷ to 10²¹ per cm³ that give the coefficient the carriers' own sign, and leave the Fermi level within 0.5 eV of the gap.", "Doping only moves the Fermi level in the static crystal's bands, which is crude at 10²¹ per cm³. Phonon drag and polarons are left out, and whether the crystal can be so doped or so heated isn't calculated.", "The remaining notes are on the crystal's structure and ground state.", "Without spin–orbit coupling, a narrow gap in r²SCAN+rVV10 of a compound of Sb, Te, Hg or Tl can be too wide as well as too narrow.", "With spin–orbit coupling a gap in r²SCAN+rVV10 is usually too narrow, so it needn't be nearer the real one than the gap without."], "caution": "Some of these results are doubtful; see the notes after them.", "values": {"net_doping_per_cm3": [1e+18, 1e+19, 1e+20, 1e+21], "seebeck_coefficient_microvolt_per_K": {"300 K": [-523, -327, -150, -45], "600 K": [-614, -419, -228, -80], "900 K": [-453, -462, -277, -105]}, "seebeck_coefficient_with_scattering_by_density_of_states_microvolt_per_K": {"300 K": [-462, -267, -103, -13], "600 K": [-563, -369, -186, -61], "900 K": [-420, -421, -240, -99]}, "seebeck_coefficient_by_axis_microvolt_per_K": {"best conducting": {"300 K": [-526, -330, -152, -46], "600 K": [-619, -422, -230, -81], "900 K": [-581, -471, -279, -106]}, "second": {"300 K": [-468, -270, -76, 8], "600 K": [-498, -327, -129, -7], "900 K": [502, -258, -169, -32]}, "third": {"300 K": [-534, -337, -153, -27], "600 K": [-517, -402, -205, -23], "900 K": [290, -161, -227, -27]}}, "conductivity_over_relaxation_time_1e18_per_ohm_m_s": {"300 K": [0.095, 0.95, 9.3, 84], "600 K": [0.09, 0.9, 8.8, 84], "900 K": [0.21, 0.89, 8.6, 84]}, "conductivity_over_relaxation_time_by_axis_1e18_per_ohm_m_s": {"best conducting": {"300 K": [0.27, 2.7, 27, 250], "600 K": [0.26, 2.6, 26, 250], "900 K": [0.55, 2.6, 25, 250]}, "second": {"300 K": [0.013, 0.13, 0.86, 2.0], "600 K": [0.0071, 0.068, 0.52, 1.9], "900 K": [0.05, 0.047, 0.35, 1.7]}, "third": {"300 K": [0.004, 0.04, 0.42, 0.94], "600 K": [0.004, 0.038, 0.37, 1.0], "900 K": [0.031, 0.041, 0.3, 1.0]}}, "undoped_seebeck_coefficient_microvolt_per_K": {"600 K": -410, "900 K": -373}, "undoped_seebeck_coefficient_with_scattering_by_density_of_states_microvolt_per_K": {"600 K": -338, "900 K": -348}, "undoped_seebeck_coefficient_by_axis_microvolt_per_K": {"best conducting": {"600 K": -768, "900 K": -586}, "second": {"600 K": 728, "900 K": 547}, "third": {"600 K": 525, "900 K": 386}}, "undoped_conductivity_over_relaxation_time_1e18_per_ohm_m_s": {"600 K": 0.0076, "900 K": 0.17}, "undoped_conductivity_over_relaxation_time_by_axis_1e18_per_ohm_m_s": {"best conducting": {"600 K": 0.017, "900 K": 0.41}, "second": {"600 K": 0.0034, "900 K": 0.064}, "third": {"600 K": 0.0024, "900 K": 0.037}}, "undoped_carriers_of_each_sign_per_cm3": {"600 K": 6.2e+16, "900 K": 1.6e+18}, "fermi_level_above_the_conduction_band_bottom_eV": {"300 K": [-0.09, -0.03, 0.05, 0.27], "600 K": [-0.24, -0.12, 0.01, 0.26], "900 K": [-0.35, -0.23, -0.04, 0.25]}, "conductivity_mass_in_electron_masses": {"300 K": [0.3, 0.3, 0.3, 0.34], "600 K": [0.31, 0.31, 0.32, 0.34], "900 K": [0.32, 0.32, 0.33, 0.34]}, "seebeck_mass_in_electron_masses": {"300 K": [1.3, 1.3, 1.3, 1.5], "600 K": [1.3, 1.3, 1.3, 1.4], "900 K": [1.3, 1.3, 1.3, 1.3]}, "highest_power_factor_over_relaxation_time_1e10_W_per_m_K2_s": {"300 K": 21, "600 K": 55, "900 K": 98}, "doping_at_that_power_factor_per_cm3": {"300 K": 1e+20, "600 K": 4e+20, "900 K": 6e+20}, "seebeck_coefficient_at_that_power_factor_microvolt_per_K": {"300 K": -133, "600 K": -133, "900 K": -139}, "gap_of_these_bands_eV": 0.76}, "structure": {"cell": {"a": 6.216, "b": 4.414, "c": 10.506, "beta": 97.71}, "sites": [["Th", "2e", 0.2148, 0.25, 0.341], ["Te", "2e", 0.0549, 0.25, 0.8314], ["Te", "2e", 0.6137, 0.25, 0.8437], ["Te", "2e", 0.7351, 0.25, 0.4367]], "relaxed_in": "r²SCAN+rVV10", "starting_structure": "a calculated one from the Materials Project"}, "ground_state": {"method": "r²SCAN+rVV10", "program": "dft", "energy_above_hull_meV_per_atom": 0, "magnetic_order": "none"}, "notes_on_the_results": {"notes": ["The bands are r²SCAN's, corrected by a fit to HSE06's own levels at 50 k-points. Near the edges the fit misses a point that is left out of it by about 16 meV, on average.", "The bands have a gap of 0.76 eV, against a gap of 0.53 eV in r²SCAN with spin–orbit coupling. HSE06 was made self-consistent on a thin k-mesh, which can widen a narrow gap by about 0.05 eV. HSE06 places f bands only roughly, so these results would be unreliable if the narrow f bands of Th lay near a band edge, which this calculation doesn't tell.", "Within 0.3 eV of their bottom, the conduction bands have minima at the zone-boundary point k = (0.5, 0, 0) (one valley). Here k is in the reciprocal axes of the conventional cell. Near the valence band's top the fit misses one of HSE06's own levels by 69 meV. Valleys with a barrier of under 15 meV between them count as one.", "The undoped crystal's own electrons and holes change the coefficient by 10 μV/K or more up to 10¹⁸ per cm³ at 900 K, and the second set's often at heavier doping and lower temperature too. Those values hang on the gap, and on giving electrons and holes the same relaxation time.", "The undoped values hang on the gap, and the coefficient above all on the assumption that electrons and holes have the same relaxation time. At 600 K they hold only for a perfect crystal, since a real one's defects can outnumber so few carriers. At 300 K the gap is too wide for the sums to give them.", "The values without an axis are for grains of all orientations side by side. In so low a symmetry the axes are the conductivity's principal ones, which are found anew at each doping and temperature. It can conduct under 5% as well along the second and along the third as it does at best, so the coefficient there is of little use, and a few carriers of the other sign can set it."]}, "run_times": {"this_property": ["r²SCAN single point, 2 runs (8 atoms): 9 s (36 k-points) and 17 s (144 k-points) on 4 vCPUs (AMD EPYC).", "r²SCAN single point with band energies (8 atoms, 80 k-points, bands at 150 k-points): 17 s on 16 vCPUs (AMD EPYC).", "r²SCAN single point with band energies (8 atoms, 80 k-points, bands at 56 k-points): 18 s on 4 vCPUs (AMD EPYC).", "r²SCAN+SOC single point with band energies, 12 runs (8 atoms, 72 k-points): from 13 s (bands at 4 k-points) to 41 s (bands at 87 k-points) on 16 vCPUs (AMD EPYC), summing to 5.8 min.", "Gaussian-process model of a hybrid's correction to the bands, 4 runs: 3 to 4 s each on 4 vCPUs (AMD EPYC), summing to 13 s.", "HSE06+SOC single point with band energies, 3 runs (8 atoms, 18 k-points, light settings): from 94 s (bands at 12 k-points) to 2.3 min (bands at 18 k-points) on 16 vCPUs (AMD EPYC), summing to 5.7 min.", "BoltzTraP2, band interpolation and Boltzmann transport (8 atoms, 8 bands, 677 irreducible k-points): 23 s on 4 vCPUs (AMD EPYC).", "BoltzTraP2, band interpolation and search for valleys (8 atoms, 8 bands, 677 irreducible k-points): 21 s on 4 vCPUs (AMD EPYC).", "Together these used 3.2 vCPU-hours."]}}